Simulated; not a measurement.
{"formula": "Ti4PdZn", "space_group": "P4/mmm", "property": "electric field gradients and quadrupole couplings", "method": {"name": "r²SCAN", "program": "our DFT code", "known_error": "In our tests on 74 crystals, 83 quadrupole couplings of various elements lay typically 10% from the measured ones, and within 25% four times in five, though small ones can be far off."}, "notes": ["The gradients are for atoms at rest. Vzz is the tensor's principal value of largest size. A coupling is the size of eQVzz/h, for the isotope's tabulated quadrupole moment Q (Stone, IAEA, INDC(NDS)-0833, 2021). A site's number counts its element's sites in the structure's order.", "The gradient at Pd is what is left of large parts that cancel. In our repeats of gradients over 0.3 × 10²¹ V/m² that passed our other checks, our DFT code's and VASP's sizes differed by over a quarter at 3 of 36 sites of Pd and 12 of 55 of Pt."], "caution": "Some of these results are doubtful; see the notes after them.", "values": {"sites": {"Ti1": {"Vzz_1e21_V_per_m2": 1.65, "asymmetry": 0.0, "isotope": "49Ti", "quadrupole_coupling_size_MHz": 9.85, "highest_NQR_line_MHz": 2.11}, "Ti2": {"Vzz_1e21_V_per_m2": 0.84, "asymmetry": 0.0, "isotope": "49Ti", "quadrupole_coupling_size_MHz": 5.01, "highest_NQR_line_MHz": 1.07}, "Pd": {"Vzz_1e21_V_per_m2": -8.31, "asymmetry": 0.0, "isotope": "105Pd", "quadrupole_coupling_size_MHz": 133, "highest_NQR_line_MHz": 39.8}, "Zn": {"Vzz_1e21_V_per_m2": -1.59, "asymmetry": 0.0, "Vzz_axis": "along c", "isotope": "67Zn", "quadrupole_coupling_size_MHz": 4.7, "highest_NQR_line_MHz": 1.41}}}, "structure": {"cell": {"a": 3.068, "c": 10.188}, "sites": [["Ti", "2g", 0, 0, 0.3365], ["Ti", "2h", 0.5, 0.5, 0.1643], ["Pd", "1a", 0, 0, 0], ["Zn", "1d", 0.5, 0.5, 0.5]], "relaxed_in": "r²SCAN", "starting_structure": "a calculated one, made by putting other elements into a structure from the Materials Project or the Crystallography Open Database and relaxing it with the learned potential PET-OMat"}, "ground_state": {"method": "r²SCAN", "program": "our DFT code", "energy_above_hull_meV_per_atom": 0, "magnetic_order": "none"}, "notes_on_the_results": {"notes": ["At Ti1, Ti2 and Pd, a coarser mesh of k-points may change the gradient by up to a quarter, or by 0.04 × 10²¹ V/m² where it is small."]}, "run_times": {"this_property": ["Our DFT code, r²SCAN single point with electric field gradients (6 atoms, 4,332 k-points): 13 s on 16 vCPUs (AMD EPYC).", "Our DFT code, r²SCAN single point with electric field gradients (6 atoms, 1,936 k-points): 21 s on 4 vCPUs (AMD EPYC).", "Together these used 4.9 vCPU-minutes."]}}